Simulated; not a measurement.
{"formula": "Sc6PoO12", "space_group": "R-3", "property": "refractive index and optical absorption", "method": {"name": "r²SCAN by independent particles, moved to HSE06's gap, without excitons, local fields, phonons or spin–orbit coupling", "program": "dft", "known_error": "In our tests on 54 crystals with direct gaps over 1.2 eV, it missed the refractive index measured below the gap by 3% on average, while Abbe numbers were about a quarter too high, and absorption near the edge was often only half the measured."}, "notes": ["If p, d or f levels of Po form a band edge, spin–orbit coupling mixes them, which can brighten a weak or forbidden transition, though not one that parity forbids, and can shrink the spread between polarisations.", "The onsets share the error of HSE06's gap. In our tests on 150 semiconductors to which it gave 1 to 4 eV, HSE06 missed the measured gap by 0.3 eV on average, and was up to about 1 eV too narrow in ionic ones.", "The remaining notes are on the crystal's structure and ground state.", "Nearly all the compounds of Po from which the hull is built are copies of like elements' compounds, so a missing competing phase is likelier than usual."], "caution": "The crystal's structure or ground state is in some doubt; see the notes after the results.", "structure": {"cell": {"a": 9.371, "c": 8.793}, "sites": [["Sc", "18f", 0.0301, 0.2456, 0.6379], ["Po", "3a", 0, 0, 0], ["O", "18f", 0.0238, 0.195, 0.8787], ["O", "18f", 0.0234, 0.2153, 0.3939]], "relaxed_in": "r²SCAN", "starting_structure": "a guess, made by putting other elements into another crystal's structure, with its cell estimated from like compounds, by learned potentials and a fit to DFT's volumes"}, "values": {"refractive_index_at_long_wavelengths": 2.09, "electronic_permittivity": 4.36, "refractive_index_at_589_nm": 2.15, "refractive_index_at_589_nm_by_polarisation": {"across c": 2.17, "along c": 2.12}, "birefringence_at_long_wavelengths": 0.045, "birefringence_at_589_nm": 0.048, "abbe_number": 22, "onset_of_direct_absorption_at_1_per_μm_eV": 3.4, "onset_above_band_gap_eV": 0.01, "onset_of_direct_absorption_at_10_per_μm_eV": 3.73, "direct_absorption_at_589_nm_per_μm": 0, "efficiency_of_an_ideal_solar_cell_0.5_μm_thick_by_direct_absorption_percent": 1.7}, "ground_state": {"method": "r²SCAN", "program": "dft", "energy_above_hull_meV_per_atom": 14, "magnetic_order": "none"}, "notes_on_the_results": {"notes": ["Every transition is moved up by 1.02 eV, which makes the least direct gap 3.39 eV, as in HSE06. That is also its band gap.", "The transition across r²SCAN's least direct gap, at Γ, is weak: its Kane energy 2|p|²/m is 0.57 eV, as a mean over polarisations (0.00 across c and 1.7 along c). The first transition at that point whose mean Kane energy is 1 eV or more lies 2.12 eV higher.", "Some polarisation reaches 1 per μm at 3.39 eV, and at 3.52 eV all of them do, a spread of 0.13 eV. By axis, it is first reached at 3.52 eV across c and 3.39 eV along c.", "Up to 10 eV, the mean ε₂, smoothed by 0.1 eV, has peaks of 1.4 at 4.2 eV, 1.5 at 5.2 eV, 8.3 at 8.6 eV and 8.2 at 9.7 eV.", "The remaining notes are on the crystal's structure and ground state.", "Spin–orbit coupling narrows the gap in r²SCAN little, if at all. In our tests on such compounds of Pb, Bi or Po, that gap was typically 20 to 30% narrower than HSE06's, which may itself be too wide."]}, "run_times": {"this_property": ["HSE06 single point with band energies (19 atoms, 54 k-points, bands at 3 k-points): 21 s on 16 vCPUs (AMD EPYC).", "r²SCAN single point with independent-particle optics, 2 runs (19 atoms, 100 k-points): 40 s (1 k-point for the optics, 57 empty bands) and 11 min (82 empty bands, k·p interpolation between the k-points) on 4 vCPUs (Intel Xeon).", "Together these used 54 vCPU-minutes."]}}